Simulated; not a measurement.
{"formula": "Rb2KErCl6", "space_group": "P2_1/c", "property": "effective masses", "method": {"name": "r²SCAN+rVV10 without spin–orbit coupling or phonons, as the bare bands' conductivity masses, averaged over each edge's carriers at 300 K", "program": "Our DFT code and BoltzTraP2 26.3.1"}, "notes": ["A carrier's mass is the harmonic mean over directions.", "The distance to the next band is the least at one k-point, among the states within 0.1 eV of the edge.", "A density-of-states mass gives the effective density of states at 300 K, and can lie under the conductivity mass where a band isn't parabolic.", "Real 4f levels, which are left out, can lie within the gap, and then take the place of a band edge.", "Spin–orbit coupling splits a degenerate valence top, and can make the holes' density-of-states mass lighter.", "Coordinates of k are in the reciprocal axes of the conventional cell.", "The remaining notes are on the crystal's structure and ground state.", "Er is calculated as trivalent, with its 4f electrons held in the core, so their moment and levels are left out. Its PAW file is pslibrary's, regenerated with an added f projector that was set by agreement with VASP.", "The gap in r²SCAN+rVV10 is usually too narrow, but the 4f levels that are left out, above all Pr's and Tb's, can really lie inside a wide gap, and make the real one narrower still."], "caution": "Some of these results are doubtful; see the notes after them.", "values": {"electron_mass_mₑ": 3.4, "electron_masses_by_direction_mₑ": {"along b": 2.4, "at 16° from c": 3.1, "at 16° from the normal to the bc plane": 6.5}, "electron_density_of_states_mass_mₑ": 2.6, "effective_density_of_conduction_states_at_300_K_per_cm3": 1.1e+20, "conduction_bottom_at": "Γ", "distance_to_the_next_conduction_band_eV": 0.0, "hole_mass_mₑ": 23, "hole_masses_by_direction_mₑ": {"along b": 17, "at 6° from the normal to the ab plane": 23, "at 6° from a": 36}, "hole_density_of_states_mass_mₑ": 20, "effective_density_of_valence_states_at_300_K_per_cm3": 2.2e+21, "valence_top_at": "zone-boundary point k = (0, 0.5, 0.5)", "distance_to_the_next_valence_band_eV": 0.0}, "structure": {"cell": {"a": 7.384, "b": 7.921, "c": 12.954, "beta": 124.02}, "sites": [["Rb", "4e", 0.2235, 0.0748, 0.7502], ["K", "2a", 0, 0, 0], ["Er", "2d", 0.5, 0, 0.5], ["Cl", "4e", 0.1634, 0.1758, 0.4534], ["Cl", "4e", 0.2762, 0.7203, 0.4461], ["Cl", "4e", 0.3698, 0.0309, 0.2686]], "relaxed_in": "r²SCAN+rVV10", "starting_structure": "a calculated one from the Alexandria database"}, "ground_state": {"method": "r²SCAN+rVV10", "program": "our DFT code", "energy_above_hull_meV_per_atom": 7, "magnetic_order_without_4f_moments": "none"}, "notes_on_the_results": {"notes": ["Two bands meet at the valence top, to within 5 meV.", "The remaining notes are on the crystal's structure and ground state.", "Learned potentials relaxed some other structures of this formula and put them higher, and DFT didn't calculate them, so one may still be lower."], "on_the_method": {"known_error": "We have no test on bands as narrow as its electrons' and holes', whose masses depend strongly on the functional, and whose real carriers often hop as small polarons."}}, "run_times": {"this_property": ["Our DFT code, r²SCAN+rVV10 single point with band energies, 5 runs (20 atoms, 18 k-points): from 14 s (bands at 32 k-points) to 27 s (bands at 217 k-points) on 16 vCPUs, summing to 1.9 min.", "Our DFT code, r²SCAN+rVV10 single point with band energies (20 atoms, 18 k-points, bands at 1 k-point): 22 s on 4 vCPUs (Intel Xeon).", "BoltzTraP2, band interpolation and Boltzmann transport (20 atoms, 23 bands, 394 irreducible k-points): 7 s on 4 vCPUs (AMD EPYC).", "Together these used 32 vCPU-minutes."]}}